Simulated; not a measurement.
{"formula": "Ni5Pd4Pt", "space_group": "P4/mmm", "property": "band gap", "method": {"name": "HSE06, without phonons or spin–orbit coupling", "program": "dft", "known_error": "In our tests HSE06 closed several narrow gaps, of up to 0.3 eV, and an optical one of 0.75 eV. A zero can also be false where the real crystal has a lower symmetry."}, "notes": ["The remaining notes are on the crystal's structure and ground state.", "r²SCAN can give a metal moments that are too large, or that the real one lacks, and can choose the wrong order."], "caution": "The crystal's structure or ground state is in some doubt; see the notes after the results.", "values": {"band_gap_eV": 0.0}, "structure": {"cell": {"a": 2.695, "c": 17.838}, "sites": [["Ni", "1a", 0, 0, 0], ["Ni", "2g", 0, 0, 0.1995], ["Ni", "2g", 0, 0, 0.3999], ["Pd", "2h", 0.5, 0.5, 0.0998], ["Pd", "2h", 0.5, 0.5, 0.2993], ["Pt", "1d", 0.5, 0.5, 0.5]], "relaxed_in": "r²SCAN", "starting_structure": "a calculated one from the Alexandria database"}, "ground_state": {"method": "r²SCAN", "program": "dft", "energy_above_hull_meV_per_atom": 49, "band_gap_eV": 0.0, "band_gap_with_spin_orbit_eV": 0.0, "magnetic_order": "ferromagnetic"}, "notes_on_the_results": {"notes": ["Neither spin has a gap at the Fermi level in HSE06.", "The remaining notes are on the crystal's structure and ground state.", "The crystal's relaxation moved far from the starting structure."]}, "run_times": {"this_property": ["HSE06 single point with band energies (10 atoms, 100 k-points, bands at 9 k-points, spin-polarised): 5.4 min on 16 vCPUs (Intel Xeon).", "HSE06 single point (10 atoms, 100 k-points, spin-polarised): 1.9 min on 16 vCPUs (Intel Xeon).", "Together these used 2.0 vCPU-hours."]}}